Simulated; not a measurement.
{"formula": "Tl3AcSc2Se6", "space_group": "C2/m", "property": "relaxed structure and formation energy", "method": {"name": "r²SCAN+rVV10", "program": "our DFT code", "known_error": "On compounds with a large volume per atom in our tests, it missed measured formation enthalpies by 0.06 eV per atom and volumes by 1.7% on average."}, "notes": ["A learned potential took the relaxation's first steps, and DFT finished it. No distortion of lower symmetry was looked for, except any that an order of spins or orbitals brings, so the crystal may be unstable against one.", "The values with spin–orbit coupling rest on a further run, with no atom moved. All the others leave it out. In our tests on six compounds, our DFT code and VASP differed by 0.01 eV per atom on average in the coupling's effect on the formation energy.", "The hull is built from a list of measured and predicted phases of these elements, in the same method. Most of those were relaxed by a learned potential and then loosely by DFT, which in a few left the potential's cell as it was.", "In our tests the cohesive energies of 22 transition metals missed by 0.4 eV per atom on average, and a compound carries its elements' errors in proportion.", "Without spin–orbit coupling, which lowers free atoms of Tl, Pb, Bi and Po, the cohesive energy is too high.", "A label such as Tl1 counts that element's sites, in the structure's order.", "The formation energy is relative to hcp Tl, hcp Sc (ferromagnetic in r²SCAN+rVV10, unlike the real metal; the moments lower that metal by about 40 meV per Sc atom), fcc Ac and trigonal Se.", "Our list of phases has no other structure of this formula, so none was compared.", "Actinium has no stable isotope, so this crystal is radioactive.", "Without spin–orbit coupling, a narrow gap in r²SCAN+rVV10 of a compound of Sb, Te, Hg or Tl can be too wide as well as too narrow."], "structure": {"cell": {"a": 7.196, "b": 12.373, "c": 7.993, "beta": 107.28}, "sites": [["Tl", "2a", 0, 0, 0], ["Tl", "4g", 0, 0.3422, 0], ["Sc", "4h", 0, 0.1666, 0.5], ["Ac", "2d", 0, 0.5, 0.5], ["Se", "4i", 0.1988, 0, 0.6974], ["Se", "8j", 0.2476, 0.1837, 0.2935]], "relaxed_in": "r²SCAN+rVV10", "before_relaxation": {"source": "a calculated one from the Alexandria database", "space_group": "C2/m", "cell": {"a": 7.265, "b": 12.508, "c": 8.09, "beta": 107.32}, "sites": [["Tl", "2a", 0, 0, 0], ["Tl", "4g", 0, 0.3408, 0], ["Sc", "4h", 0, 0.1666, 0.5], ["Ac", "2d", 0, 0.5, 0.5], ["Se", "4i", 0.1994, 0, 0.6963], ["Se", "8j", 0.2489, 0.1832, 0.2964]]}}, "values": {"formation_energy_eV_per_atom": -1.486, "energy_above_hull_meV_per_atom": 41, "cohesive_energy_eV_per_atom": 4.45, "band_gap_eV": 1.16, "gap_is_direct": false, "least_direct_gap_eV": 1.51, "density_g_per_cm3": 6.86, "volume_Å3_per_atom": 28.31, "magnetic_order": "none", "formation_energy_with_spin_orbit_eV_per_atom": -1.449, "band_gap_with_spin_orbit_eV": 1.11, "least_direct_gap_with_spin_orbit_eV": 1.35, "dimensions_of_bonding": 3, "is_polar": false, "nearest_neighbours_Å": {"Sc–Se": 2.73, "Ac–Se": 3.04, "Tl–Se": 3.15}, "neighbours": {"Tl1": "6 Se (2 at 3.15 and 4 at 3.37 Å) [TlSe₆ octahedron, angles 74 to 106°]", "Tl2": "6 Se (2 at 3.17, 2 at 3.35 and 2 at 3.38 Å) [TlSe₆ octahedron, angles 74 to 109°]", "Sc": "6 Se (2 at 2.73 and 4 at 2.77 Å) [ScSe₆ octahedron, angles 82 to 96°]", "Ac": "6 Se (2 at 3.04 and 4 at 3.07 Å) [AcSe₆ octahedron, angles 83 to 97°]", "Se1": "2 Sc at 2.73 Å (98° apart), 1 Ac at 3.04 Å and 3 Tl (1 at 3.15 and 2 at 3.35 Å)", "Se2": "2 Sc at 2.77 Å (97° apart), 1 Ac at 3.07 Å and 3 Tl (1 at 3.17, 1 at 3.37 and 1 at 3.38 Å)"}, "shortest_distances_of_other_pairs_Å": {"Tl–Tl": 3.9}, "lowest_mixture_of_other_formulas": [{"formula": "TlScSe2", "space_group": "R-3m", "share_of_atoms": 0.667, "formation_energy_eV_per_atom": -1.457, "structure_is_from": "the Materials Project"}, {"formula": "TlAc5Se8", "space_group": "I-4", "share_of_atoms": 0.233, "formation_energy_eV_per_atom": -2.203, "structure_is_by_analogy": true}, {"formula": "Tl2Se", "space_group": "P3", "share_of_atoms": 0.1, "formation_energy_eV_per_atom": -0.424, "structure_is_by_analogy": true}], "energy_above_that_mixture_meV_per_atom": 41}, "notes_on_the_results": {"notes": ["Through its 6 Se, each Tl shares edges with 6 Tl, 4 Sc and 2 Ac, and corners with 4 Sc and 2 Ac. Through its 6 Se, Sc shares edges with 6 Tl, 3 Sc and 3 Ac, and corners with 6 Tl. Through its 6 Se, Ac shares edges with 6 Tl and 6 Sc, and corners with 6 Tl.", "No moments survive from a start with parallel spins.", "The band gap is indirect, from the zone-boundary point k = (0, 0, 0.5) to the zone-boundary point k = (0, 1, 0.5). The least direct gap lies at a point near k = (0, 0.06, 0.5). Here k is in the reciprocal axes of the conventional cell."]}, "run_times": {"relaxation_and_ground_state": ["The learned potential PET-MAD, first guess at the structure, which DFT may not use (12 atoms): 13 s on 4 vCPUs (AMD EPYC).", "Our DFT code, r²SCAN+rVV10 single point, 2 runs (12 atoms): 34 s (3×3×3 k-mesh) and 2.1 min (30 k-points, spin-polarised) on 4 vCPUs (Intel Xeon).", "Our DFT code, r²SCAN+rVV10 relaxation, 2 runs (12 atoms): 52 s (108 k-points, 3 steps) and 91 s (30 k-points, 9 steps) on 16 vCPUs (Intel Xeon).", "Our DFT code, r²SCAN+rVV10 single point with band energies (12 atoms, 30 k-points, bands at 69 k-points): 31 s on 16 vCPUs (Intel Xeon).", "Our DFT code, r²SCAN+rVV10 single point with band energies, 4 runs (12 atoms, 30 k-points): from 23 s (bands at 15 k-points) to 44 s (bands at 11 k-points) on 4 vCPUs, summing to 2.5 min.", "Our DFT code, r²SCAN+rVV10+SOC single point with band energies (12 atoms, 3×3×3 k-mesh, bands at 12 k-points): 64 s on 16 vCPUs (Intel Xeon).", "Together these used 85 vCPU-minutes."]}}